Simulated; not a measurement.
{"formula": "LaSbF8", "space_group": "P2_1/m", "property": "lattice thermal conductivity", "of": {"temperature_K": 300}, "method": {"name": "the phonons' Boltzmann equation by relaxation times, with three-phonon and isotope scattering, and wave-like tunnelling between branches, on forces from r²SCAN", "program": "The DFT code and phono3py 4.13, with our own scripts for the force constants", "known_error": "In our tests near 300 K, some in PBEsol, crystals that were too anharmonic for this method or had imaginary modes came out at 0.3 to 4 times the measured value."}, "notes": ["The crystal is taken as perfectly ordered, and any mixing of its elements on one kind of site, as in a solid solution, would usually lower the conductivity, and greatly if their masses differ widely.", "An element's sites are numbered in the order in which the structure lists them.", "Wavevectors q are in the reciprocal axes of the conventional cell.", "The values leave out spin–orbit coupling.", "The remaining notes are on the crystal's structure and ground state.", "The gap of a halide in r²SCAN is typically 25 to 35% too narrow, by our tests."], "caution": "Some of these results are doubtful; see the notes after them.", "structure": {"cell": {"a": 6.434, "b": 6.782, "c": 7.307, "beta": 105.86}, "sites": [["La", "2e", 0.0855, 0.25, 0.415], ["Sb", "2e", 0.6945, 0.25, 0.8082], ["F", "2e", 0.4591, 0.25, 0.9086], ["F", "2e", 0.5089, 0.25, 0.5567], ["F", "2e", 0.8826, 0.25, 0.0611], ["F", "2e", 0.9497, 0.25, 0.7239], ["F", "4f", 0.1967, 0.5255, 0.6045], ["F", "4f", 0.2839, 0.0296, 0.2035]], "relaxed_in": "r²SCAN", "starting_structure": "a guess, made by putting other elements into another crystal's structure, and relaxing or resizing it with learned potentials"}, "values": {"conductivity_W_per_m_K": null}, "ground_state": {"method": "r²SCAN", "program": "dft", "energy_above_hull_meV_per_atom": 0, "magnetic_order": "none"}, "notes_on_the_results": {"notes": ["The conductivity isn't settled, since the fitted force constants give imaginary phonons, among them one of 12i cm⁻¹ at q = (1/2, 0, 1/2) (in the Brillouin zone of P2_1/m), with 79% of its kinetic energy on F (26% on F4 and 25% on F6) and 20% on Sb, so the crystal may be unstable at 0 K in this method, though the error from the fit or the k-points can be as large in a soft mode.", "With the imaginary modes simply left out, phono3py gives 0.95 W/(m K) at 300 K, as a mean over directions, with principal values from 0.69 to 1.1. That is by relaxation times and tunnelling, and without four-phonon scattering. It may be far off, and counts as no value. In our test in DFT, five real crystals with modes of up to 110i cm⁻¹ came out at 0.3 to 1.9 times their measured conductivities.", "In its harmonic spectrum, by frozen waves, a mode at Γ or on the zone's boundary is too soft, beside the calculation's noise, to be sure of its frequency or that it's real."]}, "run_times": {"this_property": ["Drawing of randomly displaced supercells: 2 s on 4 vCPUs (Intel Xeon).", "r²SCAN single point, 64 runs: from 8 s (80 atoms, 4 k-points) to 29 s (100 atoms, 2×2×2 k-mesh) on 16 vCPUs (AMD EPYC), summing to 14 min.", "r²SCAN single point, 10 runs (60 atoms, 4 k-points): 23 to 30 s each on 4 vCPUs (AMD EPYC), summing to 4.4 min.", "r²SCAN DFPT permittivity and Born charges with their ground state (20 atoms, 36 k-points, further k-points of its own for the field's response): 16 s on 16 vCPUs (AMD EPYC).", "phono3py, harmonic phonons, after a fit of force constants to given forces (20 atoms, 343 q-points): 2.7 min on 16 vCPUs (AMD EPYC).", "phono3py, phonon Boltzmann transport by relaxation times with three-phonon scattering, after a fit of force constants to given forces (20 atoms, 343 q-points): 9.6 min on 16 vCPUs (Intel Xeon).", "Together these used 7.5 vCPU-hours."]}}